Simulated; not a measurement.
{"formula": "LiTbS2", "space_group": "R-3m", "property": "Bader charges", "method": {"name": "r²SCAN, with Bader's analysis of the density", "program": "our DFT code", "known_error": "In our tests on ten compounds of lanthanides with 4f in the core, our DFT code's charge on the lanthanide was 0.03 to 0.08 e higher than VASP's, and no other element's differed by more."}, "notes": ["A Bader charge is not an oxidation state: in a salt it's usually smaller, and in an alloy it also counts how the atoms share the space.", "Our own script averages the atoms' charges, and gives any maximum of the density on a bond between two like atoms of a non-metal or metalloid to those atoms.", "The remaining notes are on the crystal's structure and ground state.", "Tb is calculated as trivalent, with its 4f electrons held in the core, so their moment and levels are left out. Its PAW file is pslibrary's, regenerated with an added f projector that was set by agreement with VASP.", "The gap in r²SCAN is usually too narrow, but the 4f levels that are left out, above all Pr's and Tb's, can really lie inside a wide gap, and make the real one narrower still."], "caution": "The crystal's structure or ground state is in some doubt; see the notes after the results.", "values": {"mean_charges_e": {"Li": 0.91, "Tb": 1.94, "S": -1.43}, "mean_basin_volumes_Å3": {"Li": 4.0, "Tb": 15.7, "S": 31.4}}, "structure": {"cell": {"a": 3.925, "c": 18.534}, "sites": [["Li", "3a", 0, 0, 0], ["Tb", "3b", 0, 0, 0.5], ["S", "6c", 0, 0, 0.2501]], "relaxed_in": "r²SCAN", "starting_structure": "a calculated one from the Materials Project"}, "ground_state": {"method": "r²SCAN", "program": "our DFT code", "energy_above_hull_meV_per_atom": 0, "magnetic_order_without_4f_moments": "none"}, "notes_on_the_results": {"notes": ["The remaining notes are on the crystal's structure and ground state.", "Learned potentials relaxed some other structures of this formula and put them higher, and DFT didn't calculate them, so one may still be lower."]}, "run_times": {"this_property": ["Our DFT code, r²SCAN single point with Bader charges (4 atoms, 500 k-points): 3 s on 4 vCPUs (AMD EPYC)."]}}